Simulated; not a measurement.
{"formula": "ZrTi2ZnC", "space_group": "P4/mmm", "property": "orbital make-up of the electronic states", "method": {"name": "r²SCAN, with Löwdin's projections of the states", "program": "our DFT code", "known_error": "In our tests on 61 crystals, our DFT code and VASP agreed within 0.05 eV on a centre and 1 point on a share nine times in ten, but another choice of orbitals often changes a share by 10 to 60% of itself, and typically moves a centre by 0.1 eV, or by 0.3 for an early metal's d and 0.7 for a metal's p."}, "notes": ["Our DFT code projects the states on free atoms' orbitals, made orthogonal by Löwdin's method, and our own script averages over energy, so counts and shares are approximate.", "A shell's centre is the mean energy of the middle 80% of its filled states, over all its element's atoms, and its marks are the means around their 10% and 90% points. Its count includes its share of the bonds, so a formally empty shell has one too.", "In our tests against measurement (in arXiv:1505.05245 and arXiv:2007.11150), r²SCAN put the d states of Zn and Cd 1.6 to 3.2 eV too high.", "Energies are from the Fermi level, and states are counted down to −17 eV. A shell may have gaps between its marks, so its centre is a mean and needn't be a level. Weight in a distant band can pull a mark far out, and the centre too.", "Densities of states are of both spins, and are converged to about 5%, except beside narrow peaks and in dips. Those at the Fermi level are averaged over about 0.1 eV, so beside a steep edge they take in its tail.", "The rest of the states lies in shells that aren't named, such as most elements' outer s, or in no orbital, as between the atoms. Most metals' empty p shells aren't projected on, so their neighbours' counts and shares take in part of that weight."], "caution": "The crystal's structure or ground state is in some doubt; see the notes after the results.", "structure": {"cell": {"a": 4.182, "c": 4.476}, "sites": [["Zr", "1a", 0, 0, 0], ["Ti", "2e", 0, 0.5, 0.5], ["Zn", "1c", 0.5, 0.5, 0], ["C", "1b", 0, 0, 0.5]], "relaxed_in": "r²SCAN", "starting_structure": "a calculated one from the Alexandria database"}, "values": {"filled_shells": {"Zr 4d": {"electrons_per_atom": 3.3, "centre_eV": -2.23, "lower_mark_eV": -6.2, "upper_mark_eV": -0.6}, "Ti 3d": {"electrons_per_atom": 2.9, "centre_eV": -1.88, "lower_mark_eV": -5.3, "upper_mark_eV": -0.4}, "Zn 3d": {"electrons_per_atom": 9.9, "centre_eV": -6.88, "lower_mark_eV": -7.0, "upper_mark_eV": -6.8}, "C 2p": {"electrons_per_atom": 3.4, "centre_eV": -3.61, "lower_mark_eV": -5.2, "upper_mark_eV": -2.1}}, "states_at_the_fermi_level_per_eV_per_atom": 0.43, "mean_states_per_eV_per_atom_in_ranges_from_the_fermi_level": {"−1.5 to 0 eV": 0.75, "−0.3 to 0 eV": 0.41, "0 to 0.3 eV": 0.65, "0 to 1.5 eV": 0.84}, "shares_at_the_fermi_level_percent": {"Ti 3d": 70, "Zr 4d": 24, "C 2p": 2, "Zn 3d": 1, "the rest": 4}, "states_at_the_fermi_level_per_eV_per_atom_of_its_element": {"Zr 4d": 0.51, "Ti 3d": 0.76, "Zn 3d": 0.017, "C 2p": 0.033}}, "ground_state": {"method": "r²SCAN", "program": "our DFT code", "energy_above_hull_meV_per_atom": 55, "magnetic_order": "antiferromagnetic", "kind_of_order_is_decided_in_this_method": false}, "notes_on_the_results": {"notes": ["Within 1.5 eV of the Fermi level the density of states, per eV and atom and averaged over about 0.1 eV, is highest (1.29) at −1.00 eV. It stays above half of that from −1.63 to −0.73 eV, which reaches beyond those 1.5 eV. Within 1.5 eV of the Fermi level it is lowest (0.40) at −0.10 eV.", "The remaining notes are on the crystal's structure and ground state.", "The magnetic order is undecided, since the lowest states are too close to rank with confidence. Only some starts reach its moments, and DFT often gives such a metal moments that the real one lacks, so this one's may not be real."]}, "run_times": {"this_property": ["Our DFT code, r²SCAN single point with density of states (10 atoms, 8×8×8 k-mesh, 15×15×15 k-mesh for the density of states, spin-polarised): 84 s on 16 vCPUs (AMD EPYC)."]}}